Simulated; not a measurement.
{"formula": "La2Ni4Ge3P", "space_group": "P-4m2", "property": "Bader charges", "method": {"name": "r²SCAN, with Bader's analysis of the density", "program": "our DFT code", "known_error": "In our tests on over 100 crystals, our DFT code's and VASP's mean charges of an element differed by 0.01 e in the median, and by about 0.3 e at most, in perchlorates, where our DFT code's match a calculation with all the electrons."}, "notes": ["Sites are numbered by element in the order of the structure's list, and are given only where an element's atoms differ by 0.05 e or more.", "A Bader charge is not an oxidation state: in a salt it's usually smaller, and in an alloy it also counts how the atoms share the space.", "Our own script averages the atoms' charges, and gives any maximum of the density on a bond between two like atoms of a non-metal or metalloid to those atoms.", "Electrons between the atoms, as in an electride, count as an atom's unless the density has a maximum there."], "caution": "The crystal's structure or ground state is in some doubt; see the notes after the results.", "structure": {"cell": {"a": 4.187, "c": 9.543}, "sites": [["La", "2g", 0, 0.5, 0.2535], ["Ni", "1a", 0, 0, 0], ["Ni", "1b", 0.5, 0.5, 0], ["Ni", "2g", 0, 0.5, 0.6105], ["Ge", "1c", 0.5, 0.5, 0.5], ["Ge", "2g", 0, 0.5, 0.8732], ["P", "1d", 0, 0, 0.5]], "relaxed_in": "r²SCAN", "starting_structure": "a calculated one from the Alexandria database"}, "values": {"mean_charges_e": {"La": 1.55, "Ni": -0.32, "Ge": -0.37, "P": -0.7}, "charges_of_unlike_sites_e": {"Ge1": -0.14, "Ge2": -0.49}, "mean_basin_volumes_Å3": {"La": 20.2, "Ni": 14.0, "Ge": 17.8, "P": 17.4}}, "ground_state": {"method": "r²SCAN", "program": "our DFT code", "energy_above_hull_meV_per_atom": 47, "magnetic_order": "none"}, "notes_on_the_results": {"notes": ["The remaining notes are on the crystal's structure and ground state.", "Another structure of this formula, one from the Materials Project in space group P4mm, lies 30 meV per atom below the crystal."]}, "run_times": {"this_property": ["Our DFT code, r²SCAN single point with Bader charges (10 atoms, 576 k-points): 82 s on 4 vCPUs (Intel Xeon)."]}}